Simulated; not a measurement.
{"formula": "NbVWMo", "space_group": "F-43m", "property": "optical response and colour of a metal", "method": {"name": "r²SCAN", "program": "dft", "known_error": "In our tests on 21 metals, its reflectance near 633 nm missed the measured one by 4 percentage points in the median, but by 19 to 28 in copper, TiN and AuAl₂, and in an earlier test by 38 in VN."}, "notes": ["The spectrum is that of independent particles, without local fields or spin–orbit coupling. The free electrons' damping isn't calculated, but taken as 0.1 eV. The transitions between bands are smeared by 0.1 eV, and their lifetimes, which would smooth peaks and dips, are left out.", "A reflectance is a flat surface's at normal incidence, and the colour is that of its mirror reflection in daylight. They and ε are means over polarisations. The film is free-standing and has that mean ε, and the sunlight is AM1.5G. The sphere is far smaller than the wavelength, and a value for a range is a mean over photon energy.", "The lowest plasmon is taken as the first energy at which ε₁ rises through zero with an ε₂ under 2, or under 5 if that zero is sharp. The strongest peak of energy loss can lie far higher. Over 8 eV ε₁ often grazes zero, so the plasmon can be many eV wide, and another zero could have counted. Its energy hasn't been tested against measurement."], "structure": {"cell": {"a": 6.3}, "sites": [["Nb", "4a", 0, 0, 0], ["V", "4c", 0.25, 0.25, 0.25], ["W", "4d", 0.75, 0.75, 0.75], ["Mo", "4b", 0.5, 0.5, 0.5]], "relaxed_in": "r²SCAN", "starting_structure": "a calculated one from the Open Quantum Materials Database"}, "values": {"unscreened_plasma_energy_of_free_electrons_eV": 7.56, "lowest_plasmon_eV": 11.5, "interband_onset_eV": null, "reflectance_percent": {"450 nm": 58, "550 nm": 58, "633 nm": 59, "650 nm": 59}, "permittivity_at_633_nm": {"ε1": -0.89, "ε2": 27}, "interband_ε2": {"0.5 eV": 53, "0.75 eV": 37, "1 eV": 25, "1.25 eV": 27, "1.5 eV": 29, "2 eV": 26, "3 eV": 19, "5 eV": 20}, "plasmonic_quality_−ε1/ε2_at_633_nm": 0.03, "colour_CIELAB": {"L*": 81, "a*": 0, "b*": 0, "C*": 0}, "sunlight_absorbed_by_an_opaque_piece_percent": 34, "daylight_through_a_10_nm_film_percent": 16, "absorption_of_a_small_sphere_in_water_um2_per_um3": {"400 to 700 nm": 11, "700 to 1350 nm": 4.3}, "mean_interband_ε2_from_800_to_2500_nm": 32}, "ground_state": {"method": "r²SCAN", "program": "dft", "energy_above_hull_meV_per_atom": 58, "magnetic_order": "none"}, "notes_on_the_results": {"notes": ["The mean ε₁ first rises through zero at 2.13 eV, but with an ε₂ of 26 that is too damped to count as a plasmon. The lowest zero that is sharp, or has little loss, is the plasmon at 11.50 eV.", "Up to 8 eV, the mean ε₂ of the transitions between bands has a local peak of 23 at 4.7 eV. It is already over 1 at 0.3 eV, the lowest energy that is looked at, so no onset is given. A clear window, in which it stays under 1 just above the plasmon, is looked for only where the plasmon lies under 5 eV.", "The absorption of a small sphere of it in water has no strong, clear peak between 0.5 and 5 eV, but rises to 24 μm² per μm³ by 5 eV. The sphere's plasmon needs ε₁ near −3.5 and a small ε₂."]}, "run_times": {"this_property": ["r²SCAN single point with independent-particle optics (4 atoms, 1,024 k-points, 68 bands, k·p interpolation between the k-points): 40 s on 4 vCPUs (Intel Xeon)."]}}